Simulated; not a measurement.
{"fragment": "SiO", "formula": "SiO", "covered_by": "Si*, 19 in the cell, or 16.9 a nm²", "face": "Mo(110)", "about": "Part of a network of reactions for the thermal atomic layer deposition of Mo on itself. The slab was cut from the crystal at rev-vdW-DF2's lattice (a = 3.149 Å), and is 6.7 Å thick, with its lowest 50% of atoms held. In rev-vdW-DF2's tests of this slab with Cl, CO and an adatom, a finer k-mesh than the energies' moved an energy of adsorption by up to 0.03 eV (1.5%), a wider cell (where the site was the same) by 0.02 eV (0.8%), and more held layers by 0.02 eV (0.9%), where the percentages are of those energies' mean size. ", "method": "Plane-wave PAW DFT in our DFT code. rev-vdW-DF2 made the structures and vibrations, from starts that learned potentials proposed, and r²SCAN+rVV10, optB88-vdW and RPBE are single points on those structures. optB88-vdW is close kin to rev-vdW-DF2, so their agreement shows little. RPBE has no dispersion, so it binds large fragments too weakly, to the slab and to each other. A star marks what is adsorbed. Energies are electronic, with no zero-point energy unless they say so. PET-MAD ran with D3 dispersion. The slab is Mo64, with its lowest 32 atoms held, in a cell of 1.12 nm² by 25 Å, with a dipole correction. Its k-mesh is 2×2 shifted for structures and 3×3 for energies, which are extrapolated from a Gaussian smearing of 0.2 eV. Each energy had a search for lower electronic states. rev-vdW-DF2's also tested for a magnet, and the other methods have spin only where it found one. In a bond or a structure the slab's atoms are marked (s) and the layer's (l), and z is from the slab's highest atom under the layer alone. Atoms count as bonded within 1.22 times the sum of their covalent radii plus 0.1 Å, and hollows of different stacking aren't told apart. Wavenumbers are with the slab held still, so by the reduced mass the stretch of a bond to one of its atoms is too low, by up to about half where that atom is much the lighter. The layer is held still too, so the stretch of a heavy atom's bond to one of its light atoms can be several times too low. The layer serves as the surface. Its atoms stay near their places in the lowest arrangement found in which all touch the slab, and none of the slab's moves by over about 1.8 Å. Each energy is taken against that layer alone. Whatever the equation names is added to the whole layer. Whether such a layer would form, or last at a process's temperature, isn't tested here.", "the_layer_alone_in_rev-vdW-DF2": {"copies_by_their_bonds": {"Si to 3 Mo": 14, "no bond to the slab": 2, "Si to 4 Mo": 2, "Si to 1 Mo": 1}, "contacts_of_bonding_length_between_copies": {"Si–Si": 34}}, "known_errors": ["Against 9 binding energies of H, O and small molecules on Ru, Rh and Ir, derived from measurements, the mean absolute error was 0.33 eV (29% of the mean size) in rev-vdW-DF2, 0.49 (43%) in r²SCAN+rVV10, 0.33 (29%) in optB88-vdW and 0.29 (25%) in RPBE. In rev-vdW-DF2, all of them were too strong. RPBE's error is mostly that of NH₃ and two alkanes, which it binds too weakly or not at all. In rev-vdW-DF2, 7 differences between them of over 0.2 eV (0.61 on average) were 25% off, and 100% had the right sign. So rev-vdW-DF2 missed our pass mark (0.2 eV and 25%, with differences under 50% off and 85% right in sign). Trends between faces are barely tested. No measured case had a halogen, a precursor or a large ligand, or was on Mo or a compound.", "No measured case had B, Si, P, a bare cluster or a C–C scission, and the error in an energy of formation grows with each atom.", "That check is of clean faces. Among spectators only two values were checked, water's binding among O on Ru and CO's barrier to burning among O on Rh (with 0.44 of a layer, against the measured 0.5), and the mean absolute error was 0.18 eV (20% of the mean size) in rev-vdW-DF2, 0.33 (37%) in r²SCAN+rVV10, 0.18 (21%) in optB88-vdW and 0.27 (30%) in RPBE. These are too few for a pass.", "A lower arrangement may exist. A fragment that is no step's reactant has seldom had such a start.", "Of 161 random states and tops on covered faces, a search twice as long from another seed found one lower by over 0.1 eV for 29 (18%), by 1.12 eV at most, and only a higher one for 25. It found one for 1 of the 2 that had none.", "In 14 random cases with no spin in the narrower cells, VASP's r²SCAN+rVV10 gave the saddles' heights over their two ends within 0.008 eV of this program's on average (1.0% of their mean size), and 0.04 eV at worst."], "search": "The learned potential PET-MAD relaxed 40 starts, and then 16 changes to the lowest. Another learned potential relaxed the lowest again, with more starts. DFT relaxed 5 of the proposed structures.", "reaction": "SiO(g) → SiO*", "its_energy_eV": {"covered": {"rev-vdW-DF2": -2.07, "r²SCAN+rVV10": -2.23, "optB88-vdW": -2.02, "RPBE": -1.44, "range": "0.79 eV, 41% of their mean size (0.21 eV without RPBE)", "signs": "agree"}, "clean": {"rev-vdW-DF2": -3.34, "r²SCAN+rVV10": -3.79, "optB88-vdW": -3.25, "RPBE": -2.7}}, "rise_from_the_clean_face_eV": {"rev-vdW-DF2": 1.27, "r²SCAN+rVV10": 1.56, "optB88-vdW": 1.24, "RPBE": 1.26, "range": "0.32 eV, 24% of their mean size (0.32 eV without RPBE)", "signs": "agree"}, "in_rev-vdW-DF2": {"bonded": "O to 1 Si; Si to 2 Si", "bonded_on_the_clean_face": "O to 2 Mo; Si to 4 Mo", "bonds_to_the_slab_Å": {"O1–Si(l)": [1.68], "Si2–Si(l)": [2.47, 2.55]}, "own_bonds_Å": {"O1–Si2": 1.73}, "bader_charge_e": -0.66, "bader_charges_e": {"O1": -1.6, "Si2": 0.94}, "work_function_eV": {"the_layer_alone": 4.85, "with_it": 5.0}, "structure_Å": "O1 0.00 0.00 3.38; Si2 0.21 1.66 3.82; Si(l) -0.03 -0.45 1.76; Si(l) -1.07 2.32 1.81; Si(l) 1.65 2.23 1.79"}, "run_times": ["a search for a fragment's layers with the learned potential PET-MAD (89 atoms): 1,412 s on 16 vCPUs (AMD EPYC).", "anneals by molecular dynamics, and relaxations with a learned potential, and not DFT (83 atoms): 107 s on one shared H100.", "relaxations with a learned potential, and not DFT, 2 runs (83 to 85 atoms): 2 to 6 s each on one shared H100.", "rev-vdW-DF2 relaxation of a slab in our DFT code, 10 runs (83 to 85 atoms): 49 to 197 s each on 16 vCPUs (AMD EPYC, Intel Xeon).", "rev-vdW-DF2 single point on a slab in our DFT code, with a search for lower electronic states, 4 runs (83 to 85 atoms): 28 to 1,250 s each on 16 vCPUs (AMD EPYC, Intel Xeon).", "a search for a fragment's poses with the learned potential PET-MAD (85 atoms): 211 s on 16 vCPUs (Intel Xeon).", "r²SCAN+rVV10 single point on a slab in our DFT code, with a search for lower electronic states, 2 runs (83 to 85 atoms): 182 to 349 s each on 16 vCPUs (AMD EPYC, Intel Xeon).", "optB88-vdW single point on a slab in our DFT code, with a search for lower electronic states, 2 runs (83 to 85 atoms): 69 to 80 s each on 16 vCPUs (Intel Xeon).", "RPBE single point on a slab in our DFT code, with a search for lower electronic states, 2 runs (83 to 85 atoms): 54 to 98 s each on 16 vCPUs (Intel Xeon).", "rev-vdW-DF2 force constants of an adsorbate by finite differences in our DFT code (85 atoms): 297 s on 16 vCPUs (Intel Xeon)."]}